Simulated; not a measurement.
{"formula": "MgAuZn2", "space_group": "Cmcm", "property": "plasma frequency and Fermi velocity", "method": {"name": "r²SCAN", "program": "The DFT code and BoltzTraP2 26.3.1", "known_error": "In our tests on 28 metals, its plasma frequencies missed the measured ones by 13% in the median and were mostly too high, most of all in the magnets Fe and FeSn, at 1.7 and 2.6 times the measured."}, "notes": ["BoltzTraP2 interpolated the bands from 1745 irreducible k-points. The sums over the Fermi surface are at 300 K, without spin–orbit coupling. The plasma frequency is Drude's, unscreened. All electrons are taken to have one mean free path λ, which isn't calculated. Correlations that make electrons heavier are left out."], "values": {"plasma_frequency_eV": 6.9, "rms_fermi_velocity_1e5_m_per_s": 10.3, "resistivity_times_mean_free_path_1e-16_ohm_m2": 11.3, "lowest_plasma_frequency_eV": 5.2, "highest_plasma_frequency_eV": 8.55, "resistivity_times_mean_free_path_along_best_axis_1e-16_ohm_m2": 7.55, "resistivity_times_mean_free_path_along_worst_axis_1e-16_ohm_m2": 18.7}, "structure": {"cell": {"a": 4.175, "b": 9.021, "c": 7.378}, "sites": [["Mg", "4c", 0, 0.0675, 0.25], ["Au", "4c", 0, 0.7687, 0.25], ["Zn", "8f", 0, 0.3683, 0.064]], "relaxed_in": "r²SCAN", "starting_structure": "a calculated one from the Alexandria database"}, "ground_state": {"method": "r²SCAN", "program": "dft", "energy_above_hull_meV_per_atom": 41, "magnetic_order": "none"}, "notes_on_the_results": {"notes": ["The plasma frequency is 8.55 eV along c, 6.55 along a and 5.20 along b, with a root mean square of 6.90. On their own k-mesh, these sums have 0.30 states per eV and atom at the Fermi level.", "The resistivity times λ is 7.55 × 10⁻¹⁶ Ω m² along c, 12.4 along a and 18.7 along b, with a harmonic mean of 11.3."]}, "run_times": {"this_property": ["r²SCAN single point with band energies (8 atoms, 400 k-points, bands at 102 k-points): 25 s on 4 vCPUs (Intel Xeon).", "r²SCAN single point with band energies, 7 runs (8 atoms, 400 k-points): from 10 s (bands at 320 k-points) to 19 s (bands at 873 k-points) on 16 vCPUs (Intel Xeon), summing to 99 s.", "BoltzTraP2, band interpolation and Boltzmann transport, 4 runs (8 atoms, 6 bands): from 10 s (102 irreducible k-points) to 22 s (1,745 irreducible k-points) on 4 vCPUs (Intel Xeon), summing to 64 s.", "Together these used 32 vCPU-minutes."]}}